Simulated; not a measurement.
{"formula": "La2TiVS6", "space_group": "P2_1/c", "property": "electronic permittivity and Born charges", "method": {"name": "HSE06 perturbation theory, with the ions held, on the structure from r²SCAN, in its magnetic order", "program": "dft", "known_error": "In our tests of HSE06 on 15 magnetic insulators, beside four in which it gave no value or didn't finish, the electronic permittivity was typically 6% from the measured one, and no crystal's mean error was much over 10%, except in two compounds of Eu, whose values were 20 and 51% too high."}, "notes": ["The indices and the reflectance, at normal incidence, hold well below the gap and above the vibrations, and the polarisability is by Clausius and Mossotti's relation. A single permittivity is a mean over directions, and the single index and the reflectance follow from the mean electronic permittivity. The principal indices are listed lowest first, and the birefringence is their spread.", "Tensors have x along a and y in the plane of a and b, and a Born tensor is that of the atom at its site's listed position, with a row for each direction of the field. An element's sites are numbered in the structure's order.", "The structure's stability wasn't tested in HSE06.", "The remaining notes are on the crystal's structure and ground state.", "r²SCAN can choose the wrong magnetic order, or give one to a crystal that really has none."], "caution": "Some of these results are doubtful; see the notes after them.", "structure": {"cell": {"a": 6.416, "b": 7.034, "c": 11.297, "beta": 124.05}, "sites": [["La", "4e", 0.2847, 0.0948, 0.7507], ["Ti", "2a", 0, 0, 0], ["V", "2d", 0.5, 0, 0.5], ["S", "4e", 0.1471, 0.0169, 0.2482], ["S", "4e", 0.2302, 0.6957, 0.0494], ["S", "4e", 0.3631, 0.1885, 0.0488]], "relaxed_in": "r²SCAN", "starting_structure": "a calculated one from the Alexandria database"}, "values": {"electronic_permittivity": 9.12, "refractive_index": 3.02, "principal_refractive_indices": [2.938, 3.04, 3.078], "birefringence": 0.14, "reflectance_below_the_gap": 0.252, "electronic_polarisability_Å3_per_formula_unit": 36.8, "electronic_permittivity_tensor": [[8.64, 0, 0.05], [0, 9.24, 0], [0.05, 0, 9.47]], "born_charges_e": [{"site": "La", "mean": 4.26, "tensor": [[4.27, -0.27, 0.18], [-0.19, 4.31, -0.16], [-0.1, -0.45, 4.21]]}, {"site": "Ti", "mean": 6.77, "tensor": [[6.22, -0.86, 0.55], [0.08, 6.96, 0.06], [-0.56, 0.05, 7.11]]}, {"site": "V", "mean": 1.34, "tensor": [[1.18, -0.08, 0.11], [-0.12, 1.66, 0.11], [-0.09, 0.27, 1.16]]}, {"site": "S1", "mean": -2.78, "tensor": [[-2.48, -0.33, 0.24], [-0.49, -1.99, -0.16], [0.79, -0.39, -3.85]]}, {"site": "S2", "mean": -2.8, "tensor": [[-2.41, 0.96, -0.66], [0.7, -3.79, 0.56], [-0.38, 0.33, -2.22]]}, {"site": "S3", "mean": -2.74, "tensor": [[-3.09, -0.49, -0.1], [-0.75, -2.85, -0.18], [0.01, -0.05, -2.28]]}]}, "ground_state": {"method": "r²SCAN", "program": "dft", "energy_above_hull_meV_per_atom": 0, "magnetic_order": "antiferromagnetic"}, "notes_on_the_results": {"notes": ["Those differ slightly, which adds to the error of any difference between the runs, and can by itself fail a check.", "The field's first k-mesh was too coarse, so HSE06's response is from a finer one.", "Where the gap without exact exchange is narrow or closed, as it is here, HSE06's electronic permittivity can be far off.", "The remaining notes are on the crystal's structure and ground state.", "Without a U, the gap in r²SCAN of a compound with moments on an open d shell can be several times too narrow."]}, "run_times": {"this_property": ["HSE06 single point (20 atoms, 24 k-points, spin-polarised): 81 s on 16 vCPUs (Intel Xeon).", "HSE06 DFPT permittivity and Born charges with their ground state (20 atoms, 24 k-points, spin-polarised): 36 min on 32 vCPUs (Intel Xeon).", "PBEsol+U single point, 4 runs (20 atoms, spin-polarised): from 18 s (12 k-points, light settings) to 44 s (24 k-points) on 4 vCPUs (Intel Xeon), summing to 1.9 min.", "PBEsol+U single point (20 atoms, 96 k-points, spin-polarised): 30 s on 16 vCPUs (Intel Xeon).", "PBEsol+U search for the lowest filling of the orbitals, 2 runs (20 atoms, 8 k-points, spin-polarised, light settings): 21 to 80 s each on 4 vCPUs (Intel Xeon).", "PBEsol+U single point with band energies, 2 runs (20 atoms, 96 k-points, spin-polarised): 79 s (bands at 202 k-points) and 3.4 min (bands at 92 k-points) on 16 vCPUs (Intel Xeon).", "HSE06 DFPT permittivity and Born charges with their ground state (20 atoms, 72 k-points, further k-points of its own for the field's response, spin-polarised): 40 min on 32 vCPUs (Intel Xeon).", "Together these used 43 vCPU-hours."]}}